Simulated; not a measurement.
{"formula": "C9H10CoO9", "space_group": "P-1", "property": "magnetic ground state among collinear orders", "method": {"name": "r²SCAN+U+rVV10 (U = 2.3 eV on Co)", "program": "dft", "known_error": "On oxides and halides with a U in our tests, it told rightly whether a magnet has a net moment or is an antiferromagnet in 158 of 184, missed measured ordered moments by 0.3 μB on average, and gave an order to 10 of 11 that really have none. Its competing phases and elements may have used any of our builds. Put on one zero, their energies agreed within 0.13 meV per atom in nine of ten, but about one magnetic run in fifty ended in another state."}, "notes": ["The moments are spins alone, and a site's is that within a sphere whose radius is about 0.4 of its atom's shortest bond.", "A label such as Co1 counts that element's sites, in the structure's order.", "In our tests on oxides, the gap in r²SCAN with a U missed measured ones by 0.5 eV on average, and was about as often too wide as too narrow."], "caution": "Some of these results are doubtful; see the notes after them.", "structure": {"cell": {"a": 6.81, "b": 7.143, "c": 12.407, "alpha": 76.38, "beta": 88.75, "gamma": 65.26}, "sites": [["Co", "1a", 0, 0, 0], ["Co", "1e", 0.5, 0.5, 0], ["H", "2i", -0.0169, 0.3079, 0.6322], ["H", "2i", 0.0185, 0.3311, 0.2315], ["H", "2i", 0.0756, 0.0921, 0.2269], ["H", "2i", 0.0966, 0.6155, 0.0382], ["H", "2i", 0.1138, 0.6844, 0.9016], ["H", "2i", 0.1628, 0.2915, 0.4558], ["H", "2i", 0.168, 0.7847, 0.6459], ["H", "2i", 0.2489, 0.8078, 0.3744], ["H", "2i", 0.4333, 0.8654, 0.8832], ["H", "2i", 0.4628, 0.2832, 0.1981], ["C", "2i", 0.1532, 0.2594, 0.8327], ["C", "2i", 0.1515, 0.282, 0.6303], ["C", "2i", 0.251, 0.2742, 0.5318], ["C", "2i", 0.2661, 0.2599, 0.7275], ["C", "2i", 0.3999, 0.7809, 0.1705], ["C", "2i", 0.4165, 0.7839, 0.3723], ["C", "2i", 0.4358, 0.7512, 0.5784], ["C", "2i", 0.4667, 0.2443, 0.5298], ["C", "2i", 0.4844, 0.2251, 0.7266], ["O", "2i", -0.0037, 0.4258, 0.8422], ["O", "2i", 0.0358, 0.7796, 0.7555], ["O", "2i", 0.1585, 0.687, 0.976], ["O", "2i", 0.1976, 0.899, 0.1515], ["O", "2i", 0.2169, 0.0812, 0.904], ["O", "2i", 0.2296, 0.787, 0.5713], ["O", "2i", 0.4533, 0.2741, 0.1209], ["O", "2i", 0.4571, 0.2854, 0.335], ["O", "2i", 0.4836, 0.3364, 0.888]], "relaxed_in": "r²SCAN+U+rVV10 (U = 2.3 eV on Co)", "starting_structure": "a measured one from the Crystallography Open Database"}, "values": {"magnetic_order": "ferrimagnetic", "kind_of_order_is_decided_in_this_method": true, "net_moment_μB_per_formula_unit": 0.0, "site_moments_μB": {"Co1": 2.62, "Co2": -2.62}, "list_of_orders": [{"order": "the ground state's order (spins opposed in all of the Co1–Co2 pairs at 3.76 Å, all at 5.88 Å, none of the Co1–Co1 pairs at 6.81 Å and all of the Co1–Co2 pairs at 12.21 Å)", "energy_meV_per_magnetic_atom": -4.6}, {"order": "spins opposed in all of the Co1–Co2 pairs at 3.76 Å, all at 5.88 Å, none of the Co1–Co1 pairs at 6.81 Å and none of the Co1–Co2 pairs at 12.21 Å", "energy_meV_per_magnetic_atom": -4.6}, {"order": "spins opposed in all of the Co1–Co2 pairs at 3.76 Å, none at 5.88 Å, all of the Co1–Co1 pairs at 6.81 Å and none of the Co1–Co2 pairs at 12.21 Å", "energy_meV_per_magnetic_atom": -4.5}, {"order": "parallel spins", "energy_meV_per_magnetic_atom": 0}]}, "ground_state": {"method": "r²SCAN+U+rVV10", "program": "dft", "energy_above_hull_meV_per_atom": 111}, "notes_on_the_results": {"notes": ["By their coarse meshes of k-points, the list's energies can be several meV off.", "Its opposed Co moments are equal, as in an antiferromagnet, and it counts as ferrimagnetic only because no symmetry relates their sites. Spins are opposed in all of the Co1–Co2 pairs at 3.76 Å.", "This is the lowest state found from 11 collinear starts. The list's distances and energies, per Co, are from rougher runs with fewer k-points, on the structure relaxed from parallel spins. With the two compared states relaxed and with the full k-points, this state lies 4.6 meV per Co below parallel spins. The list leaves out further states, from −4.5 up.", "The electrons with a U may settle in several states, and this is the lowest that a search found in this cell."]}}